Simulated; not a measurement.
{"formula": "NdCrOSe2", "space_group": "C2/m", "property": "magnetic moments under pressure", "method": {"name": "r²SCAN, from cells of slightly less and more volume with the shape and atoms relaxed, at 0 K", "program": "our DFT code", "known_error": "In our tests of r²SCAN on three strongly magnetic metals, the net moment's fall with pressure was within 12% of the measured one in two of them, but three times too small in YFe₂, and in 29 crystals whose d ln m/d ln V was 1 or more, another meta-GGA found no magnetic order in half, and typically differed by a factor of two in the rest; none of those tests used our PAW files with 4f in the core."}, "notes": ["The remaining notes are on the crystal's structure and ground state.", "Nd is calculated as trivalent, with its 4f electrons held in the core, so their moment and levels are left out. Its PAW file is pslibrary's, regenerated with an added f projector that was set by agreement with VASP.", "r²SCAN can give a metal moments that are too large, or that the real one lacks, and can choose the wrong order."], "caution": "The crystal's structure or ground state is in some doubt; see the notes after the results.", "values": {"log_moment_slope_with_log_volume": 0.41, "hydrostatic_bulk_modulus_GPa": 100}, "structure": {"cell": {"a": 11.726, "b": 3.841, "c": 8.253, "beta": 90.38}, "sites": [["Nd", "4i", 0.2291, 0, 0.3052], ["Cr", "2a", 0, 0, 0], ["Cr", "2d", 0, 0.5, 0.5], ["O", "4i", 0.3354, 0, 0.5574], ["Se", "4i", 0.0469, 0, 0.699], ["Se", "4i", 0.3597, 0, 0.9707]], "relaxed_in": "r²SCAN", "starting_structure": "a calculated one from the Open Quantum Materials Database"}, "ground_state": {"method": "r²SCAN", "program": "our DFT code", "energy_above_hull_meV_per_atom": 0, "magnetic_order_without_4f_moments": "antiferromagnetic", "kind_of_order_is_decided_in_this_method": false}, "notes_on_the_results": {"notes": ["With 2% less and more volume (steps of 0.02 in ln V), and the shape and atoms relaxed, in the same magnetic order, the pressure changes by +2.10 and −1.91 GPa, which is a bulk modulus of 100 GPa. Each 1% of volume changes a by 0.36%, b by 0.31% and c by 0.33%, and the angles too.", "The integral of the spin density's size, which is 0.71 μB per atom, changes by −0.81% when squeezed and by +0.84% when stretched, so d ln m/d ln V is 0.41.", "The remaining notes are on the crystal's structure and ground state.", "The magnetic order is undecided, since the lowest states are too close to rank with confidence.", "The ground state's bands, in r²SCAN, touch or overlap only slightly, and that functional can close a real gap."]}, "run_times": {"this_property": ["Our DFT code, r²SCAN relaxation in a fixed cell, 7 runs (20 atoms, 240 k-points, spin-polarised): from 63 s (3 steps) to 1.9 min (5 steps) on 16 vCPUs (AMD EPYC), summing to 11 min."]}}